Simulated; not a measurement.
{"formula": "Hf3PdC", "space_group": "Cmcm", "property": "orbital make-up of the electronic states", "method": {"name": "r²SCAN, with Löwdin's projections of the states", "program": "our DFT code", "known_error": "In our tests on 61 crystals, our DFT code and VASP agreed within 0.05 eV on a centre and 1 point on a share nine times in ten, but another choice of orbitals often changes a share by 10 to 60% of itself, and typically moves a centre by 0.1 eV, or by 0.3 for an early metal's d and 0.7 for a metal's p."}, "notes": ["Our DFT code projects the states on free atoms' orbitals, made orthogonal by Löwdin's method, and our own script averages over energy, so counts and shares are approximate.", "A shell's centre is the mean energy of the middle 80% of its filled states, over all its element's atoms, and its marks are the means around their 10% and 90% points. Its count includes its share of the bonds, so a formally empty shell has one too.", "Energies are from the Fermi level, and states are counted down to −12 eV, or −17 for Hf 5d and C 2p. A shell may have gaps between its marks, so its centre is a mean and needn't be a level. Weight in a distant band can pull a mark far out, and the centre too.", "Densities of states are of both spins, and are converged to about 5%, except beside narrow peaks and in dips. Those at the Fermi level are averaged over about 0.1 eV, so beside a steep edge they take in its tail.", "The rest of the states lies in shells that aren't named, such as most elements' outer s, or in no orbital, as between the atoms. Most metals' empty p shells aren't projected on, so their neighbours' counts and shares take in part of that weight.", "These states are calculated without spin–orbit coupling, which would split Hf 5d."], "structure": {"cell": {"a": 3.295, "b": 11.613, "c": 8.883}, "sites": [["Hf", "4c", 0, 0.0559, 0.25], ["Hf", "8f", 0, 0.3732, 0.0589], ["Pd", "4c", 0, 0.7482, 0.25], ["C", "4a", 0, 0, 0]], "relaxed_in": "r²SCAN", "starting_structure": "a calculated one from the Open Quantum Materials Database"}, "values": {"filled_shells": {"Hf 5d": {"electrons_per_atom": 2.9, "centre_eV": -2.29, "lower_mark_eV": -6.1, "upper_mark_eV": -0.3}, "Pd 4d": {"electrons_per_atom": 9.1, "centre_eV": -3.87, "lower_mark_eV": -4.6, "upper_mark_eV": -2.7}, "C 2p": {"electrons_per_atom": 3.4, "centre_eV": -3.31, "lower_mark_eV": -5.2, "upper_mark_eV": -1.6}}, "states_at_the_fermi_level_per_eV_per_atom": 0.55, "mean_states_per_eV_per_atom_in_ranges_from_the_fermi_level": {"−1.5 to 0 eV": 0.73, "−0.3 to 0 eV": 0.79, "0 to 0.3 eV": 0.41, "0 to 1.5 eV": 0.51}, "shares_at_the_fermi_level_percent": {"Hf 5d": 75, "Pd 4d": 7, "C 2p": 3, "the rest": 15}, "states_at_the_fermi_level_per_eV_per_atom_of_its_element": {"Hf 5d": 0.68, "Pd 4d": 0.19, "C 2p": 0.089}}, "ground_state": {"method": "r²SCAN", "program": "our DFT code", "energy_above_hull_meV_per_atom": 0, "magnetic_order": "none"}, "notes_on_the_results": {"notes": ["Within 1.5 eV of the Fermi level the density of states, per eV and atom and averaged over about 0.1 eV, is highest (0.91) at −0.80 eV. It stays above half of that from −1.53 to +0.08 eV, which reaches beyond those 1.5 eV. Within 1.5 eV of the Fermi level it is lowest (0.39) at +0.20 eV."]}, "run_times": {"this_property": ["Our DFT code, r²SCAN single point with density of states (10 atoms, 484 k-points, 3,528-point k-mesh for the density of states): 71 s on 16 vCPUs (AMD EPYC)."]}}